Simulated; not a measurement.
{"formula": "Ca2MgZn3Si4", "space_group": "P-4m2", "property": "optical response and colour of a metal", "method": {"name": "r²SCAN", "program": "dft", "known_error": "In our tests on 21 metals, its reflectance near 633 nm missed the measured one by 4 percentage points in the median, but by 19 to 28 in copper, TiN and AuAl₂, and in an earlier test by 38 in VN."}, "notes": ["The spectrum is that of independent particles, without local fields or spin–orbit coupling. The free electrons' damping isn't calculated, but taken as 0.1 eV. The transitions between bands are smeared by 0.1 eV, and their lifetimes, which would smooth peaks and dips, are left out.", "A reflectance is a flat surface's at normal incidence, and the colour is that of its mirror reflection in daylight. They and ε are means over polarisations. The film is free-standing and has that mean ε, and the sunlight is AM1.5G. The sphere is far smaller than the wavelength, and a value for a range is a mean over photon energy.", "The lowest plasmon is taken as the first energy at which ε₁ rises through zero with an ε₂ under 2, or under 5 if that zero is sharp. The strongest peak of energy loss can lie far higher. Over 8 eV ε₁ often grazes zero, so the plasmon can be many eV wide, and another zero could have counted. Its energy hasn't been tested against measurement."], "values": {"unscreened_plasma_energy_of_free_electrons_eV": 4.63, "least_unscreened_plasma_energy_over_polarisations_eV": 1.65, "polarisation_of_plasmon_and_onset": "across c", "lowest_plasmon_eV": 14.14, "interband_onset_eV": null, "reflectance_percent": {"450 nm": 54, "550 nm": 47, "633 nm": 46, "650 nm": 45}, "permittivity_at_633_nm": {"ε1": 14, "ε2": 17}, "interband_ε2": {"0.5 eV": 23, "0.75 eV": 12, "1 eV": 9.6, "1.25 eV": 8.9, "1.5 eV": 8.8, "2 eV": 17, "3 eV": 26, "5 eV": 6.9}, "colour_CIELAB": {"L*": 74, "a*": 2, "b*": -7, "C*": 8}, "sunlight_absorbed_by_an_opaque_piece_percent": 47, "daylight_through_a_10_nm_film_percent": 22, "width_of_hyperbolic_range_eV": 0.5, "absorption_of_a_small_sphere_in_water_um2_per_um3": {"400 to 700 nm": 9.1, "700 to 1350 nm": 6.9}, "mean_interband_ε2_from_800_to_2500_nm": 11}, "structure": {"cell": {"a": 4.188, "c": 10.66}, "sites": [["Ca", "2g", 0, 0.5, 0.2575], ["Mg", "1a", 0, 0, 0], ["Zn", "1b", 0.5, 0.5, 0], ["Zn", "2g", 0, 0.5, 0.6319], ["Si", "1c", 0.5, 0.5, 0.5], ["Si", "1d", 0, 0, 0.5], ["Si", "2g", 0, 0.5, 0.8552]], "relaxed_in": "r²SCAN", "starting_structure": "a calculated one from the Alexandria database"}, "ground_state": {"method": "r²SCAN", "program": "dft", "energy_above_hull_meV_per_atom": 64, "magnetic_order": "none"}, "notes_on_the_results": {"notes": ["The free electrons' plasma energy is 4.63 eV (5.5 across c and 1.6 along c). The plasmon is given for light polarised across c, where the crystal conducts best. That polarisation's ε₁ first rises through zero at 1.48 eV, but with an ε₂ of 10 that is too damped to count as a plasmon. The lowest zero that is sharp, or has little loss, is the plasmon at 14.14 eV.", "Up to 8 eV, the mean ε₂ of the transitions between bands has a local peak of 27 at 2.9 eV. For light polarised across c, the ε₂ of the transitions between bands is already over 1 at 0.3 eV, the lowest energy that is looked at, so no onset is given. A clear window, in which it stays under 1 just above the plasmon, is looked for only where the plasmon lies under 5 eV.", "At 633 nm, by axis, ε is 6.6 + 14i across c and 28 + 23i along c. Depending on the polarisation, it reflects 42% across c and 53% along c, a contrast of 11 points.", "Between 0.5 and 5 eV, a small sphere of it in water absorbs with its most prominent peak at 1.45 eV, where its cross-section for each volume is 10 μm² per μm³ and ε is −1.0 + 10i for the polarisation that absorbs most. By 5 eV that cross-section has risen further, to 66. The sphere's plasmon needs ε₁ near −3.5 and a small ε₂.", "From 0.59 eV to 1.09 eV the crystal is hyperbolic: ε₁ is negative for one polarisation and positive for another, and in both larger in size than ε₂. The loss matters least at 0.88 eV, where ε is −29 + 16i across c and 16 + 8.6i along c. Its lower end is set by the positive ε₁, and just beyond it ε is 12 + 12i along c. Its upper end is set by the negative ε₁, and just beyond it ε is −13 + 13i across c."]}, "run_times": {"this_property": ["r²SCAN single point with independent-particle optics (10 atoms, 324 k-points, 162-point k-mesh for the optics, 107 bands, k·p interpolation between the k-points): 86 s on 4 vCPUs (AMD EPYC)."]}}